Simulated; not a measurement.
{"series": "CH2C(O)CHCCHC*, on the clean faces of conductors", "what_changes": "the face", "about": "These values are gathered from the members' own records, and the series may have further members that aren't given here. A pair of members is compared in the methods that have both. The methods disagree on it if two put it in opposite orders, each by more than any stated margin, and it's otherwise too close to tell if one is within that margin. Signs are counted likewise. A percentage is null where the mean size is within the margin. Agreement between methods doesn't show that they're right.", "quantities": [{"quantity": "the energy of 6 CH4(g) + H2O(g) → CH2C(O)CHCCHC* + 11 H2(g), in eV", "methods_and_checks": ["Plane-wave PAW DFT. rev-vdW-DF2 made the structures and vibrations, from starts that learned potentials proposed, and r²SCAN+rVV10, optB88-vdW and RPBE are single points on those structures. optB88-vdW is close kin to rev-vdW-DF2, so their agreement shows little, and RPBE has no dispersion, so it binds large fragments too weakly. A star marks what is adsorbed. Each fragment is alone in its cell on a clean face, where a film that grows is crowded and rough. Energies are electronic, with no zero-point energy unless they say so. Against 9 binding energies of H, O and small molecules on Ru, Rh and Ir, derived from measurements, the mean absolute error was 0.33 eV (29% of the mean size) in rev-vdW-DF2, 0.49 (43%) in r²SCAN+rVV10, 0.33 (29%) in optB88-vdW and 0.29 (25%) in RPBE. In rev-vdW-DF2, all of them were too strong. RPBE's error is mostly that of NH₃ and two alkanes, which it binds too weakly or not at all. In rev-vdW-DF2, 7 differences between them of over 0.2 eV (0.61 on average) were 25% off, and 100% had the right sign. So rev-vdW-DF2 missed our pass mark (0.2 eV and 25%, with differences under 50% off and 85% right in sign). Trends between faces are barely tested. No measured case had a halogen, a precursor or a large ligand, or was on Mo or a compound."], "members": [{"member": "Ir(111)", "rev-vdW-DF2": 5.93, "r²SCAN+rVV10": 6.36, "optB88-vdW": 6.09, "RPBE": 8.51}, {"member": "Rh(111)", "rev-vdW-DF2": 6.06, "r²SCAN+rVV10": 6.55, "optB88-vdW": 6.14, "RPBE": 8.64}, {"member": "Ru(0001)", "rev-vdW-DF2": 5.16, "r²SCAN+rVV10": 5.75, "optB88-vdW": 5.29, "RPBE": 7.77}], "agreement": {"margin": 0.05, "all methods but RPBE": {"on_each_member's_sign": {"agree": 3, "disagree": 0}, "on_each_pair's_order": {"agree": 2, "disagree": 0, "too_close_to_tell": 1}}, "all methods": {"on_each_member's_sign": {"agree": 3, "disagree": 0}, "on_each_pair's_order": {"agree": 2, "disagree": 0, "too_close_to_tell": 1}}, "r²SCAN+rVV10 against rev-vdW-DF2": {"on_each_member's_sign": {"agree": 3, "disagree": 0}, "on_each_pair's_order": {"agree": 3, "disagree": 0}, "mean_difference": 0.503, "mean_absolute_difference_as_percent_of_the_mean_size": 8.8, "mean_absolute_difference_in_changes_between_members_as_percent_of_their_mean_size": 17.8}, "optB88-vdW against rev-vdW-DF2": {"on_each_member's_sign": {"agree": 3, "disagree": 0}, "on_each_pair's_order": {"agree": 2, "disagree": 0, "too_close_to_tell": 1}, "mean_difference": 0.123, "mean_absolute_difference_as_percent_of_the_mean_size": 2.2, "mean_absolute_difference_in_changes_between_members_as_percent_of_their_mean_size": 8.9}, "RPBE against rev-vdW-DF2": {"on_each_member's_sign": {"agree": 3, "disagree": 0}, "on_each_pair's_order": {"agree": 3, "disagree": 0}, "mean_difference": 2.59, "mean_absolute_difference_as_percent_of_the_mean_size": 45.3, "mean_absolute_difference_in_changes_between_members_as_percent_of_their_mean_size": 3.3}}}]}